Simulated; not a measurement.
{"formula": "Cu2SiSeS2", "space_group": "Imm2", "property": "point defect", "of": {"defect": "V on Cu's site"}, "method": {"name": "r²SCAN supercell at one k-point, searched from several starting structures in PBEsol, corrected for its size, and set against HSE06's band edges", "program": "VASP 6.6.1, with our DFT code for the band edges and the permittivity, and pydefect 0.10.1 for the correction", "known_error": "Twenty-nine levels of Ti to Cu, nearly all in tetrahedral semiconductors, were 0.2 eV from measured ones on average, but both in gaps of over 3.5 eV were 0.8 too high; formation energies were 0.5 eV off for Schottky and Frenkel pairs, nearly all in halides, and a like calculation of neutral oxygen vacancies was 0.8 eV off."}, "notes": ["Charges from +4 to 0 were calculated, in a supercell of 54 atoms whose images lie 11.1 Å apart. There, at one mean-value k-point, away from Γ, VASP relaxed 25 defect structures with PBEsol, and then, with r²SCAN, the best at each charge that the defect held. A relaxation stops, often at its first step in the second functional, once it is predicted to gain under 4 meV more in the first or 8 meV in the second, and that gain is counted. One that runs out of steps may have up to 50 meV left. The size correction (after Kumagai and Oba) uses a static permittivity of 9.8 to 12.5 by axis.", "The remaining notes are on the crystal's structure and ground state.", "r²SCAN puts Cu's and Ag's filled d levels too high, so such a compound's gap is typically 0.6 to 1.1 eV too narrow, and can close."], "caution": "Some of these results are doubtful; see the notes after them.", "values": {"host_band_gap_eV": 1.26, "stable_charges": [2, 1, 0], "further_charges_may_be_stable": true, "transition_levels": [{"charges": "+2/+1", "above_valence_band_eV": 0.15, "below_conduction_band_eV": 1.11}, {"charges": "+1/0", "above_valence_band_eV": null, "below_conduction_band_eV": null}], "formation_energy_with_fermi_level_at_valence_band_top_eV": {"+2": 1.23, "+1": 1.38, "0": null}, "formation_energy_with_fermi_level_in_mid_gap_eV": 2.02, "growth_for_these_energies": {"favours_the_defect": "most", "chemical_potentials_from_elements_at_0_K_eV": {"V": -2.05, "Cu": -0.02}, "in_equilibrium_with": ["solid Cu₄Si from our own calculations", "solid Cu₅Si₂S₇ (structure by analogy)", "solid SiSe₂ (structure by analogy)", "solid Cu₃VSe₄ from the Materials Project"]}, "unpaired_electrons": {"+2": 2, "+1": 3}, "capture_of_a_carrier": {"charge_before": 2, "captures": "electron", "zero_phonon_line_eV": 1.11, "relaxation_energy_eV": 0.17, "mean_phonon_energy_meV": 36, "huang_rhys_factor": 4.7, "classical_barrier_to_nonradiative_capture_eV": 1.28, "emission_peak_if_radiative_eV": 0.94, "emission_width_at_300_K_eV": 0.24}}, "structure": {"cell": {"a": 3.745, "b": 11.056, "c": 5.371}, "sites": [["Cu", "4d", 0, 0.3252, 0], ["Si", "2a", 0, 0, 0.0602], ["Se", "2b", 0, 0.5, 0.2856], ["S", "4d", 0, 0.1631, 0.2632]], "relaxed_in": "r²SCAN", "starting_structure": "a calculated one, made by putting other elements into a structure from the Materials Project or the Crystallography Open Database and relaxing it with the learned potential PET-OMat"}, "ground_state": {"method": "r²SCAN", "program": "our DFT code", "energy_above_hull_meV_per_atom": 5, "magnetic_order": "none"}, "notes_on_the_results": {"notes": ["Aligned by the mean electrostatic potential, HSE06's valence-band top lies 0.69 eV below r²SCAN's, and its conduction-band bottom 0.07 eV above r²SCAN's, whose gap is 0.50 eV with the supercell's settings. Unless it is said below, a deep level stays put while those edges move, so its depth changes by that edge's shift.", "The level (+1/0) isn't given: a further electron may well be held like the one before it, but this method can't show how deeply. It isn't known whether the defect can turn negative.", "At a charge of +2, with two unpaired electrons and 83% of the atoms' spin on one V, it has 3 S at 2.33 to 2.36 Å and 1 Se at 2.52 Å, where Cu had 3 S at 2.27 Å and 1 Se at 2.47 Å. At a charge of +1, with three unpaired electrons and 92% of the atoms' spin on one V, it has 3 S at 2.39 Å and 1 Se at 2.58 Å, where Cu had 3 S at 2.27 Å and 1 Se at 2.47 Å.", "These energies put the crystal 5 meV per atom above its competing phases of other formulas, which is within the functional's error, so it is taken as level with them, which narrows the chemical potentials' range or fixes them.", "At a charge of +2 the defect can capture an electron from the conduction-band bottom, which frees 1.11 eV. The atoms then move, by 2.4 amu^½ Å in mass-weighted distance, and give 0.17 eV to phonons, so the emission peaks at 0.94 eV. Of that relaxation, 0.03 eV is the correction for the cell's size, mostly for the ions' polarisation beyond it. The motion and its forces are only those within the cell. By the forces that set off that motion, the phonons' mean energy is 36 meV, and so the Huang–Rhys factor is 4.7. That makes the band 0.19 eV wide at half its height in the cold, and 0.24 eV at 300 K. The two states' parabolas cross 1.3 eV up, which is the classical barrier to capture without light. Any error in HSE06's gap passes into these energies. Stiff modes rule the phonons' mean energy, so the Huang–Rhys factor is a lower bound. This isn't the light of a transition within V's own d or f shells, which wasn't calculated. In our tests in GaN, this method's emission peaks were 0.15 to 0.9 eV too low.", "Where V has a partly filled d or f shell, its levels are less sure, since r²SCAN misplaces such a shell. That near the valence-band top, and at so high a charge, (+2/+1) may not lie in the gap at all, given the error of the correction for the cell's size.", "These further numbers aren't settled. By r²SCAN's own states, at +4, +2, +1 and 0, (+1/0) lies 0.14 eV inside the conduction band.", "These numbers aren't settled, and are only for information. With the Fermi level at the valence-band top, the formation energy came out at 2.60 eV or less at a charge of 0. A bound isn't a run's energy, but that of the next charge with a weakly bound carrier added.", "With the Fermi level at the valence-band top, the formation energy is 5.74 eV at a charge of +4. By these runs that charge is never stable, and in a larger cell the defect may not keep it.", "The level (+2/+1) lies inside r²SCAN's own valence band, and would leave the gap if it moved with that edge to HSE06's. Only the nearest neighbours are listed, so longer bonds may be left out.", "Another form of this crystal is 5 meV per atom lower, so this one may be unstable to a distortion that this supercell can't hold."]}, "run_times": {"this_property": ["Our DFT code, r²SCAN single point (6 atoms, 72 k-points): 6 s on 4 vCPUs (Intel Xeon 6975P-C).", "Our DFT code, HSE06 single point with band energies (6 atoms, 135 k-points, bands at 1 k-point): 36 s on 16 vCPUs (AMD EPYC).", "Our DFT code, r²SCAN single point with band energies (6 atoms, 243 k-points, bands at 4 k-points): 10 s on 4 vCPUs (AMD EPYC).", "Our DFT code, r²SCAN DFPT Γ-point phonons, permittivity and Born charges with their ground state (6 atoms, 320 k-points, further k-points of its own for the field's response): 2.4 min on 4 vCPUs (Intel Xeon 6975P-C).", "pydefect, finite-size charge corrections, 23 runs: 2 to 4 s each on 4 vCPUs, summing to 57 s.", "Its runs, timed or not, include those on the perfect crystal, and any on an element, but not those behind its hull of competing phases."]}}